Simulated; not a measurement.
{"formula": "Ti2NbSe4", "space_group": "C2/m", "property": "altermagnetism and spin splitting", "method": {"name": "r²SCAN", "program": "dft", "known_error": "Its classing of a given order agreed with a second analysis for all 137 antiferromagnets in our tests, so it is as sure as the calculated order and structure."}, "notes": ["The remaining notes are on the crystal's structure and ground state.", "Without a U, r²SCAN can turn an insulating sulfide or selenide with moments into a metal, as r²SCAN did GaV₄S₈ in our tests, though most such metals had no gap in HSE06 either.", "r²SCAN can give a metal moments that are too large, or that the real one lacks, and can choose the wrong order."], "caution": "The crystal's structure or ground state is in some doubt; see the notes after the results.", "values": {"is_altermagnet": false, "largest_spin_moment_within_a_sphere_μB": 1.13}, "structure": {"cell": {"a": 13.893, "b": 3.538, "c": 6.469, "beta": 116.66}, "sites": [["Ti", "4i", 0.2529, 0, 0.2925], ["Nb", "2a", 0, 0, 0], ["Se", "4i", 0.1161, 0, 0.4525], ["Se", "4i", 0.3621, 0, 0.0303]], "relaxed_in": "r²SCAN", "starting_structure": "a calculated one from the Alexandria database"}, "ground_state": {"method": "r²SCAN", "program": "dft", "energy_above_hull_meV_per_atom": 69, "magnetic_order": "antiferromagnetic"}, "notes_on_the_results": {"notes": ["In the calculated order, spins are opposed in all of the Nb–Nb pairs at 3.54 Å. The real crystal's pattern can be another.", "It isn't an altermagnet, since a translation takes one spin's atoms to the other's, which makes the two spins' bands the same at every k-point. None of the orders that were searched is one.", "The remaining notes are on the crystal's structure and ground state.", "In its magnetic order, a distortion strains the crystal by up to 0.2% and shifts atoms by up to 0.03 Å, which is averaged out in the structure that is given."]}}